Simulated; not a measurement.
{"formula": "RaReH9", "space_group": "P6_3/mmc", "property": "relaxed structure and formation energy", "method": {"name": "r²SCAN", "program": "dft", "known_error": "On compounds other than oxides and halides in our tests, it missed measured formation enthalpies by 0.06 eV per atom and volumes by 1.6% on average."}, "notes": ["A learned potential took the relaxation's first steps, and DFT finished it. No distortion of lower symmetry was looked for, except any that an order of spins or orbitals brings, so the crystal may be unstable against one.", "The values with spin–orbit coupling rest on a further run, with no atom moved. All the others leave it out.", "The hull is built from a list of measured and predicted phases of these elements, in the same method. Most of those were relaxed by a learned potential and then loosely by DFT, which in a few left the potential's cell as it was.", "In our tests the cohesive energies of 22 transition metals missed by 0.4 eV per atom on average, and a compound carries its elements' errors in proportion.", "The formation energy leaves out zero-point energy, which matters with so much hydrogen.", "A label such as H1 counts that element's sites, in the structure's order.", "The formation energy is relative to bcc Ra, hcp Re and H₂ molecules.", "Nearly all the compounds of Ra from which the hull is built are copies of like elements' compounds, so a missing competing phase is likelier than usual.", "Radium has no stable isotope, so this crystal is radioactive.", "The gap in r²SCAN is typically 20 to 30% too narrow, by our tests.", "With spin–orbit coupling a gap in r²SCAN is usually too narrow, so it needn't be nearer the real one than the gap without."], "values": {"formation_energy_eV_per_atom": -0.332, "energy_above_hull_meV_per_atom": 0, "cohesive_energy_eV_per_atom": 3.06, "band_gap_eV": 4.61, "gap_is_direct": true, "least_direct_gap_eV": 4.61, "density_g_per_cm3": 5.77, "volume_Å3_per_atom": 11.02, "magnetic_order": "none", "formation_energy_with_spin_orbit_eV_per_atom": -0.325, "band_gap_with_spin_orbit_eV": 4.36, "least_direct_gap_with_spin_orbit_eV": 4.36, "dimensions_of_bonding": 3, "is_polar": false, "nearest_neighbours_Å": {"Re–H": 1.66, "Ra–H": 2.85}, "neighbours": {"Ra": "18 H (6 at 2.85 and 12 at 2.97 Å)", "Re": "9 H (3 at 1.66 and 6 at 1.70 Å) [ReH₉ tricapped trigonal prism]", "H1": "1 Re at 1.66 Å and 2 Ra at 2.85 Å", "H2": "1 Re at 1.70 Å and 2 Ra at 2.97 Å"}, "shortest_distances_of_other_pairs_Å": {"Ra–Re": 3.94}, "lowest_mixture_of_other_formulas": [{"formula": "H2", "share_of_atoms": 0.545}, {"formula": "Ra2ReH6", "space_group": "Fm-3m", "share_of_atoms": 0.409, "formation_energy_eV_per_atom": -0.383, "structure_is_by_analogy": true}, {"formula": "Re", "share_of_atoms": 0.045}], "energy_above_that_mixture_meV_per_atom": -176}, "structure": {"cell": {"a": 5.315, "c": 9.908}, "sites": [["Ra", "2a", 0, 0, 0], ["Re", "2c", "1/3", "2/3", 0.25], ["H", "6h", 0.1531, 0.3062, 0.25], ["H", "12k", 0.4645, 0.929, 0.1293]], "relaxed_in": "r²SCAN", "before_relaxation": {"source": "a guess, made by putting other elements into another crystal's structure, with its cell estimated from like compounds, by learned potentials and a fit to DFT's volumes", "space_group": "P6_3/mmc", "cell": {"a": 5.286, "c": 9.963}, "sites": [["Ra", "2a", 0, 0, 0], ["Re", "2c", "1/3", "2/3", 0.25], ["H", "6h", 0.1527, 0.3054, 0.25], ["H", "12k", 0.4654, 0.9308, 0.1321]]}}, "notes_on_the_results": {"notes": ["Through its 18 H, Ra shares faces with 2 Ra and 6 Re, and edges with 6 Ra. Through its 9 H, Re shares faces with 6 Ra.", "Another structure of this formula, one built by analogy with a form of BaReH₉, in space group Cmcm, lies 1 meV per atom above the crystal, which counts as a tie, and has nearly the same volume.", "The relaxed crystal is itself among the listed phases, one built by analogy with a form of BaReH₉.", "No moments survive from a start with parallel spins.", "The band gap is direct, at Γ."]}, "run_times": {"relaxation_and_ground_state": ["The learned potential PET-MAD, first guess at the structure, which DFT may not use (22 atoms): 14 s on 4 vCPUs (Intel Xeon).", "r²SCAN single point, 3 runs (22 atoms): from 5 s (32 k-points) to 21 s (75 k-points, spin-polarised) on 4 vCPUs (Intel Xeon), summing to 35 s.", "r²SCAN relaxation (22 atoms, 75 k-points, 6 steps): 22 s on 16 vCPUs (Intel Xeon).", "r²SCAN single point with band energies (22 atoms, 75 k-points, bands at 48 k-points): 5 s on 16 vCPUs (Intel Xeon).", "r²SCAN single point with band energies (22 atoms, 75 k-points, bands at 3 k-points): 5 s on 4 vCPUs (Intel Xeon).", "r²SCAN+SOC single point with band energies, 2 runs (22 atoms, 32 k-points): 19 s (bands at 8 k-points) and 56 s (with a search for the band edges over many further k-points) on 16 vCPUs (Intel Xeon).", "Together these used 31 vCPU-minutes."]}}